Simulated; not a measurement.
{"film": "amorphous In–Ga oxide (In:Ga = 1:2)", "defect": "one H in an oxygen vacancy", "method": "Plane-wave PAW DFT in VASP 6.6.1, with the potentials In_d, Ga_d_GW, Zn, O and H, at 450 eV, in a periodic amorphous cell of about 72 metal atoms, made self-consistent at the one k-point (¼, ¼, ¼). Each run begins with a rough one in PBEsol, which in a charged cell gives a BRMIX warning, as it starts from neutral atoms. Every run is a single point at a structure that r²SCAN relaxed in our DFT code, in a cell that a learned potential had quenched. A defect's structure is a minimum from a search about one site. It needn't be the lowest there, nor its charge the stable one. The cell has one defect for about 100 O, and a uniform background cancels any charge. Its O are matched to the perfect film's by the least movement, which also names any vacant site, and a distance from the defect is from the nearest of that site and its H. r²SCAN and LAK are meta-GGAs, and HSE06 is a screened hybrid. A quadrupole coupling, as NMR sees it, is C_Q = eQV_zz/h, where V_zz is the largest principal value in size of the electric field gradient at the nucleus, with the atoms at rest and no spin. η is that tensor's asymmetry, from 0 to 1, and near 1 the sign of C_Q means little. Q is 2.85783 for ²H, −25.58 for ¹⁷O, 772 for ¹¹⁵In, 107 for ⁷¹Ga and 122 for ⁶⁷Zn, in mb (Pyykkö, Mol. Phys. 116, 1328, 2018), the last good to 8%. The cores are frozen, so their polarisation is left out. The atoms described are any H, any hydroxyl's O, the nearest metal to any H on metal and, where electrons are trapped, the nearby metal or pair of metals whose spheres gain most s electrons in r²SCAN. Beside an H, those must also match the metals that hold the electrons in our DFT code. If that leaves no O or no metal, the most changed one is added, which is that within 4 Å whose 1s level the defect moves most, up or down. In, Ga and Zn count as bonded to O within 2.65, 2.35 and 2.5 Å, and to H within 2.45, 2.2 and 2.25, and H to O within 1.3.", "film's_making": "The film is modelled by 8 cubic, periodic and stoichiometric cells of 180 atoms, with no surface and no hydrogen of their own. A learned potential cooled each from a melt, at 10 K/ps from 1,900 to 700 K, at no pressure. r²SCAN relaxed the cells to zero pressure, though a cube keeps a shear stress of about 1 GPa, and aged them: it put a vacancy (neutral, and +2) or a proton at each O, or a hydride beside each metal atom, relaxed, undid that and relaxed again, and kept any form that was over 0.04 eV lower with no O–O or metal–metal bond. A wider search can still find lower ones. A sputtered or ALD film isn't made so, and its structure may differ.", "known_errors": "Against PySCF's r²SCAN with all electrons in 11 small molecules, the gradients at In, Ga and Zn were on average 10 to 12% too small with the usual potentials, and 2 to 4% with semicore ones, which free the next s and p shells. With either they were about 4% too small at O, and 3% too large at H. In four cells of amorphous InGaZnO₄, semicore potentials raised In's by 10%, Ga's by 9% and Zn's by 4%. No value here is corrected for that. In five defects' cells with the usual potentials, a cutoff of 600 eV or four k-points moved an element's in r²SCAN by under 1% on average. No larger cell was tried, and no second code has repeated a film.", "lab_check": "Against seven measured couplings of Zn, Ga and O in crystalline oxides and hydroxides, r²SCAN's median miss was 20%, which misses our bar of 15%, LAK's 20% and HSE06's 18%. r²SCAN's were 20 to 26% too small at three Ga, 43% at the one Zn, and up to 17% too large at three O. With semicore potentials, which we tried afterwards, its median miss was 18%. We found none at In or H, or in a film.", "series": "Quadrupole couplings: single H atoms in oxygen vacancies in amorphous In–Ga oxide (In:Ga = 1:2)", "cell": {"name": "cell 6, site 92", "atoms_with_no_defect": "In24 Ga48 O108", "side_Å": 13.07, "film's_density_g/cm³": 5.82}, "charge": "+1", "hydrogen_is": "H on metal", "metals_about_the_vacant_site_in_the_perfect_film": "Ga2", "atoms_within_4_Å_of_the_defect_or_described_below,_by_their_numbers_in_this_cell,_xyz_in_Å": "the vacant site: 0.06 -0.45 -0.11; H 179: 0.00 0.00 0.00; Ga 36: -1.39 0.06 0.91; Ga 32: 0.96 1.16 -0.76; O 121: 2.29 0.00 -1.00; O 146: -2.53 0.55 -0.38; Ga 25: 2.10 -1.99 -0.86; O 165: -0.84 1.30 2.21; O 143: 2.19 -1.71 1.00; O 116: 0.71 -2.14 -2.21; O 176: 0.26 1.20 -2.51; O 115: 2.00 1.10 1.82; O 118: -1.94 -1.18 2.12; O 125: -1.55 -0.82 -2.80; O 88: 1.26 2.89 -0.30; In 19: -1.33 -2.85 -1.88; Ga 33: 0.72 0.86 3.15; O 174: -0.48 -3.53 1.20; O 175: -2.70 -2.41 -0.46; In 17: -2.02 1.32 -2.41; In 18: 1.03 -2.75 2.43; In 12: 0.47 -0.64 -3.70; Ga 71: 3.17 -0.32 1.75; O 94: 0.79 -0.97 3.54; O 141: -1.53 3.27 -1.31", "nuclei": [{"nucleus": "²H of atom 179", "is": "an H on metal", "neighbours_(and_how_many_O_each_metal_has)": "Ga at 1.67 Å (3 O), Ga at 1.69 Å (3 O); nearest O at 2.50 and 2.61 Å", "C_Q_MHz": {"r²SCAN": 0.088, "LAK": 0.091, "HSE06": 0.09}, "η": {"r²SCAN": 0.24, "LAK": 0.23, "HSE06": 0.24}}, {"nucleus": "¹⁷O of atom 121", "is": "the most changed O within 4 Å", "neighbours_(and_how_many_O_each_metal_has)": "Ga at 1.78 Å (3 O), Ga at 1.88 Å (5 O), Ga at 2.01 Å (5 O)", "from_the_defect_Å": 2.45, "in_the_perfect_film": "Ga at 1.81 Å (4 O), Ga at 1.85 Å (5 O), Ga at 1.99 Å (5 O)", "moved_from_there_Å": 0.16, "in_the_perfect_film_in_r²SCAN": {"C_Q_MHz": 3.13, "η": 0.41}, "C_Q_MHz": {"r²SCAN": 4.21, "LAK": 3.96, "HSE06": 4.36}, "η": {"r²SCAN": 0.62, "LAK": 0.62, "HSE06": 0.62}}, {"nucleus": "⁷¹Ga of atom 36", "is": "the nearest metal to an H on metal", "neighbours": "O at 1.78, 1.82 and 1.88 Å; H at 1.67 Å; nearest metal Ga at 2.93 Å", "from_the_defect_Å": 1.67, "in_the_perfect_film": "O at 1.79, 1.81, 1.82 and 1.93 Å; nearest metal Ga at 2.98 Å", "moved_from_there_Å": 0.16, "in_the_perfect_film_in_r²SCAN": {"C_Q_MHz": 24.6, "η": 0.47}, "C_Q_MHz": {"r²SCAN": 26.3, "LAK": 26.3, "HSE06": 27.5}, "η": {"r²SCAN": 0.87, "LAK": 0.86, "HSE06": 0.87}}], "other_atoms_within_4_Å": {"columns": "the atom (and its neighbours), its distance from the defect in Å, C_Q in MHz in the perfect film in r²SCAN, the same here in r²SCAN, LAK and HSE06, and η here in r²SCAN", "rows": ["Ga 32 (3 O and 1 H, was 4 O) 1.69 19.9 -25.8 -25.8 -26.8 0.42", "O 146 (In2Ga) 2.61 5.56 5.64 5.32 5.87 0.44", "Ga 25 (5 O) 2.66 19.0 16.3 16.3 16.9 0.12", "O 165 (Ga3) 2.69 5.57 5.92 5.67 6.04 0.62", "O 143 (InGa2) 2.71 4.83 5.36 5.01 5.56 0.58", "O 116 (In3Ga) 2.77 3.52 3.42 3.26 3.51 0.37", "O 176 (In2Ga2) 2.80 -2.95 -3.26 -3.16 -3.29 0.64", "O 115 (InGa2) 2.92 5.19 4.73 4.47 4.90 0.30", "O 118 (InGa2) 3.08 5.19 5.31 4.98 5.55 0.43", "O 125 (In3Ga) 3.16 1.34 1.42 1.30 1.56 0.81", "O 88 (InGa3) 3.17 -3.40 -3.61 -3.49 -3.71 0.92", "In 19 (5 O) 3.29 344 254 251 267 0.66", "Ga 33 (4 O) 3.34 -12.2 -14.9 -14.9 -15.5 0.59", "O 174 (In3) 3.39 4.50 4.48 4.10 4.79 0.21", "O 175 (In2Ga) 3.41 5.49 5.46 5.11 5.67 0.39", "In 17 (7 O) 3.41 -69 -66 -66 -69 0.17", "In 18 (6 O) 3.57 175 224 222 234 0.28", "In 12 (5 O) 3.61 -228 -237 -236 -253 0.78", "Ga 71 (4 O) 3.63 21.2 20.4 20.4 20.9 0.47", "O 94 (In2Ga) 3.75 5.46 5.38 4.97 5.62 0.08", "O 141 (InGa2) 3.84 5.13 5.17 4.86 5.38 0.52"]}, "run_times": ["r²SCAN ground state, with core levels and field gradients, in VASP, 2 runs (180 atoms): 740 to 742 s each on 16 vCPUs (AMD EPYC, Intel Xeon).", "LAK ground state, with core levels and field gradients, in VASP (180 atoms): 695 s on 16 vCPUs (AMD EPYC).", "HSE06 ground state, with core levels and field gradients, in VASP (180 atoms): 3,638 s on 16 vCPUs (AMD EPYC)."]}